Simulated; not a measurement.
{"formula": "CdGa4Sb4Se", "space_group": "R3m", "property": "phonon spectrum", "method": {"name": "harmonic phonons by finite displacements in r²SCAN+rVV10", "program": "The DFT code for the forces and phonopy 4.13 for the dynamical matrices, with our own scripts for the force constants, their interpolation and the sums", "known_error": "In our tests of r²SCAN on insulators without moments, the highest optical frequency at Γ, without any longitudinal shift, was typically 1.3% from the measured one (91 crystals) and the entropy at 298 K 1.2% (62), with nine in ten within about 6 and 4%, but one soft polar mode was 30% too low. Those tests had phonopy's usual interpolation, and not this one, which hasn't been tested against measurement. It's least sure for the softest sound waves, which it can make too stiff or too soft, and so for the displacements, above all in layers, chains or molecules."}, "notes": ["The force constants are from frozen waves at 4 distinct wavevectors, on a superlattice that is at least 8 Å across. One 10.5 Å across wasn't run, since it might have passed our limits on one calculation's memory, time or number of runs.", "The LO–TO splitting is from Born charges and ε∞ found by perturbation theory with r²SCAN.", "The optical frequencies at Γ are without the shift of the longitudinal modes.", "On a superlattice under 10 Å across the displacements may be off by 5% or more, since it has few of the long waves on which they rest.", "The sums over the modes are given whether or not the crystal survives to each temperature, and leave out anharmonicity and thermal expansion.", "An instability between the calculated wavevectors could be missed, as could a weak one to a uniform strain.", "The Debye temperature is that of a Debye spectrum with the same mean frequency, and can lie far from the usual one, which rests on the sound waves.", "Wavevectors q are in the reciprocal axes of the conventional cell.", "The values leave out spin–orbit coupling.", "The remaining notes are on the crystal's structure and ground state.", "The ground state's two gaps alone don't show whether spin–orbit coupling has inverted the bands.", "With spin–orbit coupling a gap in r²SCAN+rVV10 is usually too narrow, unless the bands are inverted, so it needn't be nearer the real one than the gap without."], "caution": "The crystal's structure or ground state is in some doubt; see the notes after the results.", "values": {"has_imaginary_modes": false, "highest_frequency_cm-1": 254, "optical_frequencies_at_gamma_cm-1": [30, 30, 34, 34, 41, 41, 44, 44, 78, 83, 136, 151, 155, 155, 175, 208, 220, 220, 221, 222, 222, 224, 224, 225, 228, 228, 246], "highest_longitudinal_frequency_at_gamma_cm-1": 254, "frequencies_at_zone_boundary_cm-1": {"q = (0, 0, 3/2)": [17, 17, 20, 20, 36, 36, 41, 41, 41, 42, 44, 44, 111, 120, 155, 155, 159, 175, 209, 220, 220, 222, 222, 222, 225, 225, 228, 228, 230, 254], "q = (1/2, 0, 1/2)": [38, 42, 48, 54, 55, 57, 57, 64, 72, 74, 122, 137, 148, 153, 156, 162, 167, 178, 200, 201, 206, 209, 211, 212, 212, 216, 216, 217, 220, 232], "q = (0, 1/2, 1)": [39, 48, 50, 52, 55, 56, 57, 57, 72, 76, 125, 141, 141, 148, 161, 162, 166, 178, 201, 201, 204, 211, 211, 212, 212, 216, 216, 217, 220, 232]}, "dispersion_cm-1": {"(ζ, 0, 0)": {"ζ = 0": [0, 0, 0, 30, 30, 34, 34, 41, 41, 44, 44, 78, 83, 136, 151, 155, 158, 175, 208, 220, 220, 221, 222, 222, 224, 225, 225, 228, 236, 246], "ζ = 3/4*": [32, 38, 39, 45, 46, 51, 52, 54, 74, 82, 85, 101, 117, 128, 149, 159, 163, 173, 201, 212, 215, 217, 217, 219, 219, 221, 224, 224, 227, 235], "ζ = 3/2": [39, 48, 50, 52, 55, 56, 57, 57, 72, 76, 125, 141, 141, 148, 161, 162, 166, 178, 201, 201, 204, 211, 211, 212, 212, 216, 216, 217, 220, 232]}, "(ζ, ζ, 0)": {"ζ = 0": [0, 0, 0, 30, 30, 34, 34, 41, 41, 44, 44, 78, 83, 136, 151, 155, 158, 175, 208, 220, 220, 221, 222, 222, 224, 225, 225, 228, 236, 246], "ζ = 1/3*": [47, 52, 54, 59, 60, 73, 90, 92, 92, 95, 123, 142, 142, 144, 145, 162, 172, 172, 191, 192, 195, 198, 212, 213, 213, 216, 218, 219, 222, 230], "ζ = 1/2": [39, 48, 50, 52, 55, 56, 57, 57, 72, 76, 125, 141, 141, 148, 161, 162, 166, 178, 201, 201, 204, 211, 211, 212, 212, 216, 216, 217, 220, 232]}, "(0, 0, ζ)": {"ζ = 0": [0, 0, 0, 30, 30, 34, 34, 41, 41, 44, 44, 79, 83, 138, 151, 155, 155, 177, 208, 220, 220, 222, 222, 222, 224, 224, 228, 228, 230, 254], "ζ = 3/4*": [10, 10, 21, 26, 26, 36, 36, 41, 41, 44, 44, 62, 99, 130, 155, 155, 155, 176, 209, 220, 220, 222, 222, 222, 225, 225, 228, 228, 230, 254], "ζ = 3/2": [17, 17, 20, 20, 36, 36, 41, 41, 41, 42, 44, 44, 111, 120, 155, 155, 159, 175, 209, 220, 220, 222, 222, 222, 225, 225, 228, 228, 230, 254]}}, "density_of_states": {"bin_width_cm-1": 20, "percent_of_modes": [0, 4, 17, 9, 5, 3, 5, 8, 8, 3, 24, 12, 0]}, "mean_frequency_cm-1": 143, "mean_frequency_by_element_cm-1": {"Cd": 96, "Ga": 167, "Sb": 130, "Se": 146}, "debye_temperature_of_the_mean_frequency_K": 275, "widest_gap_cm-1": 12, "branch_groups": [{"branches": 18, "range_cm-1": [0, 179], "kinetic_energy_percent": {"Sb": 46, "Ga": 23, "Cd": 17, "Se": 14}}, {"branches": 12, "range_cm-1": [191, 254], "kinetic_energy_percent": {"Ga": 65, "Sb": 31}}], "zero_point_energy_meV_per_atom": 26.6, "vibrational_free_energy_meV_per_atom": {"50 K": 25, "100 K": 20, "200 K": -4, "298 K": -40, "600 K": -191, "1000 K": -451}, "vibrational_entropy_J_per_K_mol_atoms": {"50 K": 6.4, "100 K": 15.7, "200 K": 29.7, "298 K": 39.0, "600 K": 56.0, "1000 K": 68.6}, "isochoric_heat_capacity_J_per_K_mol_atoms": {"50 K": 9.5, "100 K": 17.3, "200 K": 22.5, "298 K": 23.8, "600 K": 24.6, "1000 K": 24.8}, "isochoric_specific_heat_at_298_K_J_per_g_K": 0.248, "mean_on_site_force_constant_N_per_m": {"Cd": 80, "Ga": 135, "Sb": 154, "Se": 115}, "rms_displacement_along_one_axis_at_298_K_Å": {"Cd": 0.137, "Ga": 0.113, "Sb": 0.106, "Se": 0.117}, "rms_displacement_along_one_axis_at_0_K_Å": {"Cd": 0.047, "Ga": 0.046, "Sb": 0.039, "Se": 0.045}, "rms_displacement_by_axis_at_298_K_Å": {"Cd": {"c": 0.121, "perpendicular to c": 0.144}, "Ga": {"c": 0.113, "perpendicular to c": 0.113}, "Sb": {"c": 0.105, "perpendicular to c": 0.106}, "Se": {"c": 0.107, "perpendicular to c": 0.121}}}, "structure": {"cell": {"a": 4.312, "c": 53.007}, "sites": [["Cd", "3a", 0, 0, 0], ["Ga", "3a", 0, 0, 0.1981], ["Ga", "3a", 0, 0, 0.3986], ["Ga", "3a", 0, 0, 0.5979], ["Ga", "3a", 0, 0, 0.7982], ["Sb", "3a", 0, 0, 0.1481], ["Sb", "3a", 0, 0, 0.5479], ["Sb", "3a", 0, 0, 0.7481], ["Sb", "3a", 0, 0, 0.9478], ["Se", "3a", 0, 0, 0.3526]], "relaxed_in": "r²SCAN+rVV10", "starting_structure": "a calculated one, made by putting other elements into a structure from the Materials Project or the Crystallography Open Database and relaxing it with the learned potential PET-OMat"}, "ground_state": {"method": "r²SCAN+rVV10", "program": "dft", "energy_above_hull_meV_per_atom": 7, "magnetic_order": "none"}, "notes_on_the_results": {"notes": ["For the interpolation, each force constant, apart from the dipoles' part, which is summed by Ewald's method, is shared among its pair's periodic images, with weights that fall as the seventh power of their distance, and the shares are then adjusted to meet Born and Huang's conditions of rotational invariance and zero stress. That leaves the modes at the superlattice's own wavevectors as they were calculated.", "The zone's boundary is listed only where a wave doubles the cell. The softest mode there has 59% of its kinetic energy on Sb and 34% on Ga, and moves the atoms mostly perpendicular to c.", "The dispersion's lines are in the reciprocal axes of the conventional cell, and run from Γ up to the wave that doubles the primitive cell. A point with * is interpolated, which is least sure for the lowest branches, and can make a real mode imaginary, or an imaginary one real. At ζ = 0 the longitudinal modes have their shift for that direction. On a superlattice under 10 Å across, a low mode with * can be off by half or more, as one was in our test of HfVGe.", "The remaining notes are on the crystal's structure and ground state.", "In r²SCAN+rVV10, a gap as narrow as this crystal's is often half the real one, or less."]}, "run_times": {"this_property": ["r²SCAN+rVV10 single point (10 atoms, 200 k-points): 34 s on 4 vCPUs (AMD EPYC).", "r²SCAN+rVV10 single point, 70 runs: from 18 s (10 atoms, 200 k-points) to 75 s (20 atoms, 100 k-points) on 16 vCPUs (AMD EPYC), summing to 49 min.", "r²SCAN DFPT permittivity and Born charges with their ground state (10 atoms, 169 k-points, 1,352-point k-mesh for the density and further k-points of its own for the field's response): 5.6 min on 16 vCPUs (AMD EPYC).", "phonopy, phonon spectrum and thermal properties from given force constants (10 atoms): 3 s on 4 vCPUs (AMD EPYC).", "phonopy, phonon spectrum and thermal properties from given force constants (10 atoms): 15 s on 1 vCPU (Intel Xeon).", "phonopy, phonon density of states from given force constants (10 atoms): 5 s on 1 vCPU (Intel Xeon).", "phonopy, phonon dispersion from given force constants (10 atoms): 1 s on 1 vCPU (Intel Xeon).", "Together these used 15 vCPU-hours."]}}